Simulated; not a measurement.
{"title": "Electromigration: the electrons' wind on dissolved W as it jumps into a vacancy of Mo", "method": "Plane-wave PAW DFT, at 570 eV with a Fermi–Dirac smearing of 0.1 eV and no spin–orbit coupling, in a cell of 64 sites at the cold lattice. r²SCAN relaxed this named jump's ends, from shaken starts, and its path, by a nudged elastic band of five images, and searched its start and top for lower electronic states. Other routes through the crystal weren't searched here. On a spline through that band, and with no further relaxation, 9 images (half of them by symmetry) gave self-consistent Hamiltonians on 5×5×5 k-points, which the program projected on s, p and d orbitals on 2×2×2. The highest energy is that of a parabola through the top three. The wind is from our own script, and not from that program. It sets each Hamiltonian into the infinite crystal, solves for the scattered waves at the Fermi level (broadened by 0.06 eV) to all orders, fills them as a current would with one relaxation time for all, and sums their work on the atom and its yielding neighbours. Between images it interpolates the Hamiltonians by a cubic, and takes more points of that wherever the force peaks. PBEsol, RPBE and LAK take the same path, scaled to each one's own volume of the crystal, and start from the same spin state. This is a jump in the bulk, whereas atoms in a thin line mostly move along its boundaries and faces. LAK's energies aren't given.", "our tests": "From cells of 64 sites to ones of 108 or 125, r²SCAN's K changed by 1 to 11% for the own atoms of Al, Cu and Mo, by 9 µΩ·cm (over half of a value near zero) for Rh's, and by 40% for Ni in NiAl. From about 100 sites to twice as many, it changed by 7% for that jump and by 4% for one of Al in CuAl2. Twice as many images changed it by 2% or less for Mn in Cu and Nb in Al3Nb, by 3 and 12 µΩ·cm (17% and nearly all, of values near zero) for Ir in IrAl and Rh in RhSi, and by 6 to 48% for Co in Cu, Rh, Ir, W and Co2Si, whose electronic state seems to switch on the way. A band of 11 images changed it by at most 5% in five crooked jumps, and twice the broadening raised Mo's by 11%. On unrelaxed jumps in PBEsol, a rough second route through the program's own linear response gave the force at the top within about 15% in Cu and Al and 35% in Mo. The single relaxation time is untested, and matters most where electrons and holes nearly cancel.", "lab check": "This method missed its lab check. Against 14 firmly measured effective charges times resistivities, nearly all in noble or simple metals, the main method had the wrong sign in 1 (sodium, whose cold cell distorted), and erred by a factor of 1.7 on average, with a wrong sign counted as tenfold. Against 14 less certain ones it had the wrong sign in 4, and the factor was 3.3. In transition metals its sign was wrong in 3 of 4. Most measurements include the direct force, and laboratories differ severalfold. We found none for Ru, Mo, Rh, Ir, W or a compound.", "host": {"formula": "Mo", "structure": "bcc", "space group": "Im-3m (229)", "a, b and c in r²SCAN, Å": [3.151, 3.151, 3.151]}, "jump": {"sites": "from the Mo site to another", "length, Å": 2.73, "in units of a, b and c": [0.5, 0.5, 0.5]}, "result": {"about": "K is the current's work over the whole jump, divided by the jump's length, the charge e and the current density. It's negative where the atom is pushed along the electrons' flow, towards the anode, and K over the metal's resistivity is the wind's part of this jump's effective charge Z*. The field's direct force isn't in it. An element's measured Z* combines all the jumps that carry it through the crystal, and a solute's also has the flow of vacancies around it.", "the wind's coefficient K, in µΩ·cm, for a current along the jump": {"r²SCAN": 81, "PBEsol": 83, "RPBE": 87, "LAK": 84}, "K with the Fermi level 0.05 eV lower and higher, in r²SCAN": [78, 86], "direction": "As calculated, with the current along the jump, the wind pushes it against the electrons' flow in each method, and their range is 7% of their mean. K's real sign may be the opposite, since this method often had the wrong sign against the few, uncertain measurements in transition metals. This record's doubts may reach the sign too.", "the size of its mean force at 10 MA/cm², in r²SCAN, eV/µm": 0.081, "the highest energy over the start, with no current, eV": {"r²SCAN": 1.62, "PBEsol": 1.48, "RPBE": 1.43}, "rates": {"about": "The common logarithm of (kT/h) exp(−E/kT), per second, for this jump once the vacancy is there, with the highest energy as E. The prefactor is assumed, so it may be a power of ten or two off. In our tests, larger cells changed such barriers by up to 7%, or by up to about 2.5 powers of ten at 105 °C.", "105 °C": {"r²SCAN": -8.7, "PBEsol": -6.8, "RPBE": -6.2}, "400 °C": {"r²SCAN": 1.0, "PBEsol": 2.1, "RPBE": 2.4}}}, "along the path, in r²SCAN": {"the atom's progress along the jump at each image, Å": [0.02, 0.32, 0.66, 1.01, 1.36, 1.7, 2.05, 2.39, 2.71], "energy at each image, eV": [0.0, 0.38, 1.19, 1.6, 1.62, 1.6, 1.19, 0.38, 0.0], "K in each stretch between images, µΩ·cm": [124, 59, 43, 113, 112, 43, 60, 116], "its nearest atoms in r²SCAN, Å": {"at the start": ["3 Mo at 2.70", "3 Mo at 2.73", "1 Mo at 2.75", "3 Mo at 3.12", "3 Mo at 3.16"], "at the top": ["3 Mo at 2.66", "3 Mo at 2.67"]}, "the whole defect's resistivity, µΩ·cm per at.%": {"by our script, with Ziman's formula, along the jump": {"at the start": 7.4, "at the middle image": 11.4}, "at the start, as a mean over directions": {"by that formula": 7.43, "by the program's own solver, in r²SCAN": 5.48}}}, "doubts": ["Some of these results are doubtful; see the notes after them."], "series": ["The electrons' wind on dissolved W in conductors for wiring", "The electrons' wind on atoms that jump 2.73 Å into a vacancy of Mo"], "structures, in r²SCAN": {"crystal": {"primitive vectors, Å": [[-1.5755, 1.5755, 1.5755], [1.5755, -1.5755, 1.5755], [1.5755, 1.5755, -1.5755]], "atoms, Å": ["Mo 0 0 0"], "supercell, in primitive vectors": [[4, 0, 0], [0, 4, 0], [0, 0, 4]]}, "the jump's two sites, Å": [[0.0, 0.0, 0.0], [1.5755, 1.5755, 1.5755]], "the atom and its nearest at the start, from its first site": ["W 0.011 0.012 0.011", "Mo 1.577 1.577 -1.538", "Mo -1.539 1.578 1.576", "Mo 1.578 -1.539 1.577", "Mo -1.572 -1.573 1.575", "Mo -1.573 1.575 -1.573", "Mo 1.575 -1.573 -1.572", "Mo -1.578 -1.578 -1.578", "Mo 3.132 0.015 0.015", "Mo 0.013 3.133 0.014", "Mo 0.014 0.012 3.134", "Mo -3.152 -0.002 -0.002", "Mo -0.001 -3.152 -0.001", "Mo -0.001 0 -3.152", "Mo 0.014 3.141 3.141", "Mo 3.143 0.013 3.142", "Mo 3.142 3.144 0.013"], "the atom and its nearest at the top, from its first site": ["W 0.75 0.75 0.75", "Mo 1.596 1.597 -1.627", "Mo -1.627 1.596 1.597", "Mo 1.596 -1.628 1.598", "Mo 3.19 -0.017 -0.018", "Mo -0.017 -0.018 3.189", "Mo -0.017 3.191 -0.018", "Mo 1.561 -1.54 -1.539", "Mo -1.54 1.562 -1.54", "Mo -1.541 -1.541 1.56", "Mo 0.02 3.112 3.111", "Mo 3.113 3.113 0.02", "Mo 3.113 0.019 3.112", "Mo -0.001 -3.112 -0.003", "Mo -3.112 -0.003 -0.003", "Mo -0.003 -0.002 -3.113", "Mo -1.579 -1.578 -1.58", "Mo 1.579 4.69 1.58", "Mo 4.69 1.579 1.581", "Mo 1.581 1.579 4.69", "Mo 3.159 3.158 3.16"]}, "notes_on_the_results": {"doubts": ["Our script's resistivity of the defect at rest is 36% above that of the program's own solver, so its models or its single relaxation time may not suit this case."]}, "run_times": ["r²SCAN relaxation of the perfect crystal (1 atoms): 5 s on 8 vCPUs (AMD EPYC).", "r²SCAN relaxations and nudged elastic band in the DFT code (63 atoms): 4,253 s on 16 vCPUs (AMD EPYC).", "r²SCAN single points along a jump, with their models in local orbitals, in the DFT code (63 atoms): 876 s on 16 vCPUs (Intel Xeon).", "PBEsol stresses of the perfect crystal, for its volume, in the DFT code (1 atoms): 10 s on 8 vCPUs (AMD EPYC).", "PBEsol single points along a jump, with their models in local orbitals, in the DFT code (63 atoms): 680 s on 16 vCPUs (Intel Xeon).", "RPBE stresses of the perfect crystal, for its volume, in the DFT code (1 atoms): 6 s on 8 vCPUs (AMD EPYC).", "RPBE single points along a jump, with their models in local orbitals, in the DFT code (63 atoms): 809 s on 16 vCPUs (AMD EPYC).", "LAK stresses of the perfect crystal, for its volume, in the DFT code (1 atoms): 7 s on 8 vCPUs (AMD EPYC).", "LAK single points along a jump, with their models in local orbitals, in the DFT code (63 atoms): 659 s on 16 vCPUs (AMD EPYC).", "r²SCAN residual resistivity in the DFT code (63 atoms): 105 s on 16 vCPUs (AMD EPYC)."]}